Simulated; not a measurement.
{"formula": "C21H14ClNO", "space_group": "P-1", "property": "spin–orbit splittings at the band edges", "method": {"name": "r²SCAN with spin–orbit coupling", "program": "dft", "known_error": "In our tests on 11 semiconductors with no atom heavier than tellurium, r²SCAN's split-off energies were typically 5% under the measured ones (in Carrier and Wei, arXiv:cond-mat/0403409), while its gaps are usually too narrow, and its spin splittings have had only one test against measurement (Sakano et al., arXiv:1205.3005)."}, "notes": ["The bands, and so the gap, were made self-consistent with spin–orbit coupling, with no atom moved.", "The crystal has an inversion, which with time reversal keeps every level twofold, so no band's spins are split.", "Coordinates of k are in the reciprocal axes of the conventional cell.", "The remaining notes are on the crystal's structure and ground state.", "In a crystal of molecules, the gap in r²SCAN+rVV10 was typically 35 to 45% narrower than by G₀W₀ in our tests."], "structure": {"cell": {"a": 7.526, "b": 8.707, "c": 12.017, "alpha": 104.26, "beta": 92.94, "gamma": 93.9}, "sites": [["C", "2i", 0.0044, 0.2252, 0.2813], ["C", "2i", 0.0092, 0.8101, 0.8381], ["C", "2i", 0.0463, 0.1925, 0.7087], ["C", "2i", 0.0696, 0.2495, 0.9782], ["C", "2i", 0.0762, 0.1731, 0.593], ["C", "2i", 0.0747, 0.2927, 0.1041], ["C", "2i", 0.0964, 0.366, 0.3449], ["C", "2i", 0.1637, 0.4355, 0.1686], ["C", "2i", 0.1743, 0.4715, 0.2879], ["C", "2i", 0.194, 0.2021, 0.7853], ["C", "2i", 0.2084, 0.2315, 0.9106], ["C", "2i", 0.248, 0.1612, 0.5537], ["C", "2i", 0.3498, 0.5977, 0.7779], ["C", "2i", 0.3654, 0.1926, 0.746], ["C", "2i", 0.3953, 0.1705, 0.6304], ["C", "2i", 0.4126, 0.1415, 0.1147], ["C", "2i", 0.4076, 0.6213, 0.8929], ["C", "2i", 0.4178, 0.7022, 0.7171], ["C", "2i", 0.4691, 0.2517, 0.0548], ["C", "2i", 0.4675, 0.1655, 0.23], ["C", "2i", 0.494, 0.2151, 0.8456], ["H", "2i", 0.0364, 0.8329, 0.4685], ["H", "2i", 0.0619, 0.7739, 0.0675], ["H", "2i", 0.0595, 0.8571, 0.6755], ["H", "2i", 0.0874, 0.7989, 0.2619], ["H", "2i", 0.0813, 0.92, 0.8873], ["H", "2i", 0.1063, 0.3944, 0.4382], ["H", "2i", 0.2246, 0.5189, 0.1252], ["H", "2i", 0.2454, 0.5824, 0.3362], ["H", "2i", 0.2659, 0.1471, 0.4629], ["H", "2i", 0.2543, 0.4994, 0.7358], ["H", "2i", 0.3208, 0.04, 0.0728], ["H", "2i", 0.3593, 0.5394, 0.9415], ["H", "2i", 0.4186, 0.0834, 0.2781], ["H", "2i", 0.4707, 0.8368, 0.3986], ["O", "2i", 0.3434, 0.7865, 0.1518], ["N", "2i", 0.3933, 0.2378, 0.9418], ["Cl", "2i", 0.3597, 0.6661, 0.5707]], "relaxed_in": "r²SCAN+rVV10", "starting_structure": "a measured one from the Crystallography Open Database"}, "values": {"r²SCAN_gap_without_the_coupling_eV": 2.76, "r²SCAN_gap_with_the_coupling_eV": 2.76, "valence_top_at": "near k = (−0.38, 0.13, 0.13)", "conduction_bottom_at": "zone-boundary point k = (0.5, 0, 0)", "valence_spin_splitting_meV": 0, "valence_spin_splitting_coefficient_α_eV_Å": 0, "conduction_spin_splitting_meV": 0, "conduction_spin_splitting_coefficient_α_eV_Å": 0}, "ground_state": {"method": "r²SCAN+rVV10", "program": "dft", "energy_above_hull_meV_per_atom": 233, "magnetic_order": "none"}, "notes_on_the_results": {"notes": ["Without the coupling, neither edge is a threefold level that lies clear of the other bands, so no split-off energy is given.", "The remaining notes are on the crystal's structure and ground state.", "Its volume ends 7% smaller than in the measured structure from which it began. The calculation leaves out thermal and zero-point expansion."]}, "run_times": {"this_property": ["r²SCAN single point, 2 runs (76 atoms): 19 s (18 k-points) and 21 s (60 k-points) on 16 vCPUs.", "r²SCAN single point with band energies, 3 runs (76 atoms, 18 k-points): from 11 s (bands at 15 k-points) to 64 s (bands at 84 k-points) on 16 vCPUs, summing to 2.1 min.", "r²SCAN+SOC single point with band energies (76 atoms, 18 k-points, with a search for the band edges over many further k-points): 74 s on 16 vCPUs (Intel Xeon).", "Together these used 64 vCPU-minutes."]}}